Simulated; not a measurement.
{"formula": "La2Ce2O7", "space_group": "Fd-3m", "property": "relaxed structure and formation energy", "method": {"name": "r²SCAN", "program": "dft", "known_error": "On oxides and halides in our tests, it missed measured formation enthalpies by 0.07 eV per atom and volumes by 1% on average."}, "notes": ["A learned potential took the relaxation's first steps, and DFT finished it. No distortion of lower symmetry was looked for, except any that an order of spins or orbitals brings, so the crystal may be unstable against one.", "The hull is built from a list of measured and predicted phases of these elements, in the same method. Most of those were relaxed by a learned potential and then loosely by DFT, which in a few left the potential's cell as it was.", "A label such as O1 counts that element's sites, in the structure's order.", "The formation energy is relative to double hcp La, fcc Ce and O₂ molecules.", "The relaxed crystal is itself among the listed phases, one from the Materials Project.", "The gap in r²SCAN is typically 20 to 30% too narrow, by our tests."], "values": {"formation_energy_eV_per_atom": -3.687, "energy_above_hull_meV_per_atom": 15, "cohesive_energy_eV_per_atom": 6.93, "band_gap_eV": 2.52, "gap_is_direct": true, "least_direct_gap_eV": 2.52, "density_g_per_cm3": 6.36, "volume_Å3_per_atom": 15.91, "magnetic_order": "none", "dimensions_of_bonding": 3, "is_polar": false, "nearest_neighbours_Å": {"Ce–O": 2.24, "La–O": 2.42}, "neighbours": {"La": "8 O (2 at 2.42 and 6 at 2.64 Å) [distorted LaO₈ cube]", "Ce": "6 O at 2.24 Å [CeO₆ octahedron, angles 79 to 101°]", "O1": "4 La at 2.42 Å", "O2": "2 Ce at 2.24 Å (124° apart) and 2 La at 2.64 Å"}, "shortest_distances_of_other_pairs_Å": {"La–La": 3.96, "La–Ce": 3.96, "Ce–Ce": 3.96}, "lowest_mixture_of_other_formulas": [{"formula": "CeO2", "space_group": "Fm-3m", "share_of_atoms": 0.545, "formation_energy_eV_per_atom": -3.718, "structure_is_from": "the Materials Project"}, {"formula": "La2O3", "space_group": "P-3m1", "share_of_atoms": 0.455, "formation_energy_eV_per_atom": -3.683, "structure_is_from": "the Materials Project"}], "energy_above_that_mixture_meV_per_atom": 15}, "structure": {"origin_choice": 2, "cell": {"a": 11.188}, "sites": [["La", "16c", 0, 0, 0], ["Ce", "16d", 0.5, 0.5, 0.5], ["O", "8a", 0.125, 0.125, 0.125], ["O", "48f", 0.4058, 0.125, 0.125]], "relaxed_in": "r²SCAN", "before_relaxation": {"source": "a calculated one from the Materials Project", "space_group": "Fd-3m", "origin_choice": 2, "cell": {"a": 11.177}, "sites": [["La", "16c", 0, 0, 0], ["Ce", "16d", 0.5, 0.5, 0.5], ["O", "8a", 0.125, 0.125, 0.125], ["O", "48f", 0.4056, 0.125, 0.125]]}}, "notes_on_the_results": {"notes": ["Through its 8 O, La shares edges with 6 La and 6 Ce. Through its 6 O, Ce shares edges with 6 La, and corners with 6 Ce (Ce–O–Ce 124°).", "Learned potentials relaxed some other structures of this formula and put them higher, and DFT didn't calculate them. The nearest is in space group P2_1, and is estimated to lie about 85 meV per atom higher.", "No moments survive from a start with parallel spins.", "The band gap is direct, at a point near k = (0.89, 0, 0). The conduction bands are as low at L, to within 0.01 eV. Here k is in the reciprocal axes of the conventional cell."]}, "run_times": {"relaxation_and_ground_state": ["The learned potential PET-MAD, first guess at the structure, which DFT may not use (22 atoms): 9 s on 4 vCPUs (AMD EPYC).", "r²SCAN single point, 2 runs (22 atoms): 12 s (5×5×5 k-mesh) and 20 s (3×3×3 k-mesh, spin-polarised) on 4 vCPUs (AMD EPYC 9R45).", "r²SCAN relaxation (22 atoms, 3×3×3 k-mesh, 4 steps): 44 s on 4 vCPUs (Intel Xeon Platinum 8259CL).", "r²SCAN single point with band energies, 3 runs (22 atoms, 3×3×3 k-mesh): from 12 s (bands at 22 k-points) to 15 s (bands at 6 k-points) on 4 vCPUs, summing to 41 s.", "Together these used 8.4 vCPU-minutes."]}}